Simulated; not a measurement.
{"formula": "Sr3P14", "space_group": "P2_1/c", "property": "point defect", "of": {"defect": "As on P's site", "site": ["P", "4e", 0.4266, 0.5516, 0.8186]}, "method": {"name": "r²SCAN supercell at one k-point, searched from several starting structures in PBEsol, corrected for its size, and set against HSE06's band edges", "program": "VASP 6.6.1, with our DFT code for the band edges and the permittivity, and pydefect 0.10.1 for the correction", "known_error": "This sort of defect wasn't checked systematically, but donors' levels deeper than 0.1 eV were 0.4 eV from measured ones on average, and anion vacancies' 0.6 eV; formation energies were 0.5 eV off for Schottky and Frenkel pairs, nearly all in halides, and a like calculation of neutral oxygen vacancies was 0.8 eV off."}, "notes": ["The remaining notes are on the crystal's structure and ground state.", "The gap in r²SCAN is typically 20 to 30% too narrow, by our tests."], "caution": "Some of these results are doubtful; see the notes after them.", "values": {"host_band_gap_eV": 2.54, "stable_charges": [2, 0], "further_charges_may_be_stable": true, "transition_levels": [{"charges": "+2/0", "above_valence_band_eV": 0.21, "below_conduction_band_eV": 2.33}], "formation_energy_with_fermi_level_at_valence_band_top_eV": {"+2": -0.38, "0": 0.05}, "formation_energy_with_fermi_level_in_mid_gap_eV": 0.05, "growth_for_these_energies": {"favours_the_defect": "most", "chemical_potentials_from_elements_at_0_K_eV": {"As": 0.0, "P": -0.07}, "in_equilibrium_with": ["elemental As", "solid SrP₇ (structure by analogy)", "solid SrP₃ from the Materials Project"]}}, "structure": {"cell": {"a": 6.386, "b": 12.804, "c": 11.782, "beta": 122.72}, "sites": [["Sr", "2a", 0, 0, 0], ["Sr", "4e", 0.1954, 0.1578, 0.3872], ["P", "4e", 0.0273, 0.1472, 0.6461], ["P", "4e", 0.2454, 0.2273, 0.1376], ["P", "4e", 0.2526, 0.0021, 0.684], ["P", "4e", 0.2792, 0.0822, 0.859], ["P", "4e", 0.3796, 0.7079, 0.7287], ["P", "4e", 0.3888, 0.6758, 0.5485], ["P", "4e", 0.4266, 0.5516, 0.8186]], "relaxed_in": "r²SCAN", "starting_structure": "a calculated one from the Materials Project"}, "ground_state": {"method": "r²SCAN", "program": "our DFT code", "energy_above_hull_meV_per_atom": 3, "magnetic_order": "none"}, "notes_on_the_results": {"notes": ["Charges from +2 to −2 were calculated, in a supercell of 68 atoms whose images lie 11.8 Å apart. There, at one mean-value k-point, away from Γ, VASP relaxed 19 defect structures with PBEsol, and then, with r²SCAN, the best at each charge that the defect held. A relaxation stops, often at its first step in the second functional, once it is predicted to gain under 4 meV more in the first or 8 meV in the second, and that gain is counted. One that runs out of steps may have up to 50 meV left. The size correction (after Kumagai and Oba) uses a static permittivity of 12.0 to 15.0 by axis. Of three sites it is on the one that is lowest at a charge of 0, by 0.09 and 0.11 eV in PBEsol. Its other charges were started only there, and on another site its levels may differ. Of the seven sites that P has, only three were calculated.", "Aligned by the mean electrostatic potential, HSE06's valence-band top lies 0.29 eV below r²SCAN's, and its conduction-band bottom 0.16 eV above r²SCAN's, whose gap is 2.10 eV with the supercell's settings. Unless it is said below, a deep level stays put while those edges move, so its depth changes by that edge's shift.", "The level (+2/0) takes more than one electron at once, but there the charge +1 lies 0.04 eV higher with its hole self-trapped (and its self-interaction taken out), so near that a negative U isn't shown.", "At a charge of 0, it has 2 P at 2.29 to 2.32 Å, where P had 2 P at 2.16 to 2.21 Å. At a charge of +2, it has 3 P at 2.30 to 2.42 Å, where P had 2 P at 2.16 to 2.21 Å, and lies 0.4 Å off the site, and one P atom has moved 0.7 Å towards the defect's site. At a charge of −2, it has 2 P at 2.29 to 2.32 Å, where P had 2 P at 2.16 to 2.21 Å, and 2 P atoms have moved 0.7 Å off their sites.", "These energies put the crystal 3 meV per atom above its competing phases of other formulas, which is within the functional's error, so it is taken as level with them, which narrows the chemical potentials' range or fixes them.", "The following capture's numbers are only for information, and aren't settled, since the energy of one of its two charges isn't. At a charge of −2 the defect can capture a hole from the valence-band top, which frees 1.61 eV. The atoms then move, by 6.6 amu^½ Å in mass-weighted distance, and give 0.34 eV to phonons, so the emission peaks at 1.28 eV. Of that relaxation, 0.06 eV is the correction for the cell's size, mostly for the ions' polarisation beyond it. The motion and its forces are only those within the cell. By the forces that set off that motion, the phonons' mean energy is 21 meV, and so the Huang–Rhys factor is 16. That makes the band 0.20 eV wide at half its height in the cold, and 0.32 eV at 300 K. The two states' parabolas cross 1.2 eV up, which is the classical barrier to capture without light. Any error in HSE06's gap passes into these energies. This capture is at the level (−1/−2), 1.61 eV above the valence-band top and 0.93 eV below the conduction-band bottom. That isn't among the levels above, since the state at a charge of −1 misses being stable by 0.44 eV where it comes nearest. In that state, with one unpaired electron and 56% of the atoms' spin on three P, it has 2 P at 2.29 to 2.32 Å, where P had 2 P at 2.16 to 2.21 Å.", "That near the valence-band top, and at so high a charge, (+2/0) may not lie in the gap at all, given the error of the correction for the cell's size.", "At a charge of −2, but for the move of the conduction-band bottom to HSE06's, electrons are bound hardly more deeply than in the perfect crystal, if at all, and may lie on the host. So that charge isn't counted. Whether a charge more negative than 0 is stable isn't known, since that turns on an energy that this method can't give.", "These numbers aren't settled, and are only for information. With the Fermi level at the valence-band top, the formation energy came out at 2.54 eV at a charge of −1 and 4.16 eV at −2. Counted from the valence-band top, the runs put the level (0/−2) at 2.06 eV.", "With the Fermi level at the valence-band top, the formation energy is −0.13 eV at a charge of +1. By these runs that charge is never stable.", "With the Fermi level less than 0.19 eV above the valence-band top its energy is below zero, so it would form until it had pushed the Fermi level back.", "The level (+2/0) lies inside r²SCAN's own valence band, and would leave the gap if it moved with that edge to HSE06's. An electron that might trap itself beside it wasn't sought. Only the nearest neighbours are listed, so longer bonds may be left out. HSE06 often makes so wide a gap too narrow, by a few tenths of an eV or, in the widest, by over 2 eV, so levels may lie further from one edge or both than is given, and one just inside the true gap may be missed. The edges' error also passes into the formation energies of charged states, and of those with a shallow or localised carrier."]}, "run_times": {"this_property": ["Our DFT code, r²SCAN single point (34 atoms, 12 k-points): 18 s on 4 vCPUs (AMD EPYC).", "Our DFT code, HSE06 single point with band energies (34 atoms, 12 k-points, bands at 6 k-points): 5.8 min on 32 vCPUs (AMD EPYC).", "Our DFT code, r²SCAN single point with band energies (34 atoms, 45 k-points, bands at 4 k-points): 15 s on 16 vCPUs (AMD EPYC).", "Our DFT code, r²SCAN DFPT Γ-point phonons, permittivity and Born charges with their ground state (34 atoms, 24 k-points, further k-points of its own for the field's response): 5.3 min on 16 vCPUs (Intel Xeon).", "pydefect, finite-size charge corrections, 36 runs: 2 to 6 s each on 4 vCPUs (AMD EPYC), summing to 2.0 min.", "Its runs, timed or not, include those on the perfect crystal, and any on an element, but not those behind its hull of competing phases."]}}